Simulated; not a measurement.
{"material": "I4₁/amd HfSiO₄(100) on P4/mmm TiAl(001)", "what": "A dielectric film's permittivity, and the inverse capacitance of its ideal interface, calculated in r²SCAN+rVV10", "check_against_measurements": "The interface capacitance from this method failed its check against measurements, so it is only an ideal, abrupt interface's and shouldn't be taken for a real device's. On six measured capacitors it did worse than guessing, being about 60 m²/F too low for two of amorphous Al₂O₃, for which sapphire stood in, and from 7 too low to 9 too high for the others. The permittivities were far better than guessing, but also missed the bars that were set beforehand: the static one through a few crystals with soft modes, and the electronic one narrowly.", "cell": {"method": "Both lattices are from r²SCAN+rVV10 in VASP, and the electrode is strained to fit the film. This is the pair's smallest fit, whose faces needn't be those that would grow. The learned potential PET-MAD, with D3's dispersion, relaxed 32 placings and chose the endings and how the two lie. r²SCAN+rVV10 in our DFT code then relaxed the stack to 0.01 eV/Å, within any symmetry that it nearly had, and with the electrode's last 3 Å held where that potential left it. The DFT runs have no spin. It wasn't searched for unstable modes, and nothing tests whether the two would react.", "film": {"bulk_lattice_lengths_A": [6.557, 6.557, 5.963], "atoms": 84, "thickness_between_outer_atoms_A": 22.0, "plane_at_the_interface_before_relaxing": "2 O"}, "electrode": {"bulk_lattice_lengths_A": [2.806, 2.806, 4.061], "atoms": 30, "thickness_between_outer_atoms_A": 10.2, "plane_at_the_interface_before_relaxing": "5 Ti", "strain_in_the_plane": "+4.5% and −5.0%"}, "shortest_distance_across": "1.93 Å, from the electrode's Ti to the film's O"}, "definitions": "The permittivity is along the film's normal. For a film of thickness t, 1/C per area is t/(ε ε₀) plus this one interface's inverse capacitance, and a capacitor's other interface adds its own. t counts from where the film would begin if all its atoms had the density of its middle, and each Å by which that plane is moved into the film adds 11.29/ε m²/F. A negative value only means that the film acts thinner than t. The added oxide thickness is the same quantity in Å of SiO₂. The electrode's imperfect screening is included. A small part of that, the Fermi level's rise within its bands, was worked out from its levels outside the program. Here t counts from 1.24 Å above the electrode's highest atom. Our DFT code's own output counts t from the input's dielectric_boundary, midway between the two sides, and lacks that small part, so it prints another value.", "with_relaxed_ions": {"method": "r²SCAN+rVV10, on 5×4 k-points with 0.15 eV of Gaussian smearing. A charged sheet over the film draws in 3×10¹² electrons per cm², and the values come from a straight line through the potential's change in the film. The ions relax in its field, at 0 K, with the film free along its normal and in shear but clamped in its plane. Constant forces cancel those that the first relaxation left.", "program": "Our DFT code (PAW, 500 eV)", "known_error": "The permittivity was a median of 4% from measurements at room temperature, on 39 crystals, but four of the five measured above 30 came out 18 to 110% too high. The inverse capacitance failed its check, and in trials on about 40 stacks a thicker film, a tighter relaxation or an electrode's finer k-mesh moved it by up to 0.8 m²/F, but for one that then fell into another structure.", "errors_from_the_lines_bend_and_any_leak_alone": {"permittivity": 0.01, "inverse_capacitance_m2_per_F": 0.01}, "static_permittivity": 11.4, "inverse_interface_capacitance_m2_per_F": -0.9, "added_oxide_thickness_A": -0.3}, "with_frozen_ions": {"method": "r²SCAN+rVV10, on 5×4 k-points with 0.15 eV of Gaussian smearing. A charged sheet over the film draws in 3×10¹² electrons per cm², and the values come from a straight line through the potential's change in the film. The ions are frozen.", "program": "Our DFT code (PAW, 500 eV)", "known_error": "The permittivity was 5% too high on average, against 36 measured crystals. This inverse capacitance wasn't compared with measurements. A k-mesh twice as fine moved it by up to 0.3 m²/F on ten electrodes. VASP repeated it within 0.5 on five of the six stacks that had a value in both codes.", "errors_from_the_lines_bend_and_any_leak_alone": {"permittivity": 0.005, "inverse_capacitance_m2_per_F": 0.05}, "electronic_permittivity": 3.66, "inverse_interface_capacitance_m2_per_F": -2.2, "added_oxide_thickness_A": -0.8}, "bulk_crystal": {"method": "The dielectric response of the film's bulk crystal in r²SCAN+rVV10, along the film's normal, at 0 K and in a fixed cell", "program": "our DFT code", "known_error": "Against measurements, the electronic value was 5% too high on average (41 crystals). The static one was a median of 5% off (43), but up to 60% too high where a mode is soft, and over three times too high in rutile.", "pressure_at_this_lattice_GPa": 0.7, "static_permittivity": 11.4, "electronic_permittivity": 3.66}, "structure": {"about": "As relaxed above. The first 84 atoms are the film's.", "cell_in_the_plane_A": [[5.963, 0.0], [0.0, 6.557]], "symbols": "O O Hf Hf Si Si O O O O O O O O Hf Hf Si Si O O O O O O O O Hf Hf Si Si O O O O O O O O Hf Hf Si Si O O O O O O O O Hf Hf Si Si O O O O O O O O Hf Hf Si Si O O O O O O O O Hf Hf Si Si O O O O O O Al Ti Al Ti Al Ti Al Ti Al Ti Al Ti Al Ti Al Ti Al Ti Al Ti Al Ti Al Ti Al Ti Al Ti Al Ti", "positions_A": "1.73 6.56 39.90; 2.74 3.28 39.90; 4.41 3.28 38.68; 0.06 6.56 38.68; 2.94 6.56 38.85; 1.53 3.28 38.85; 4.09 5.38 38.85; 0.38 4.46 38.85; 4.09 1.18 38.85; 0.38 2.10 38.85; 2.50 3.28 37.50; 1.97 0.00 37.50; 4.86 3.28 36.66; 5.57 0.00 36.66; 1.51 0.00 35.45; 2.96 3.28 35.45; 5.95 3.28 35.44; 4.48 6.56 35.44; 1.06 2.06 35.44; 3.41 1.22 35.44; 1.06 4.49 35.44; 3.41 5.34 35.44; 5.55 0.00 34.23; 4.88 3.28 34.23; 1.91 6.56 33.38; 2.56 3.28 33.38; 4.47 3.28 32.16; 0.00 6.56 32.16; 2.98 6.56 32.16; 1.49 3.28 32.16; 4.06 5.34 32.16; 0.42 4.49 32.16; 4.06 1.21 32.16; 0.42 2.07 32.16; 2.57 3.28 30.95; 1.91 6.56 30.95; 4.89 3.28 30.09; 5.55 6.56 30.09; 1.49 6.56 28.88; 2.98 3.28 28.88; 0.00 3.28 28.88; 4.47 6.56 28.88; 1.07 2.07 28.88; 3.40 1.21 28.88; 1.07 4.49 28.88; 3.40 5.34 28.88; 5.55 0.00 27.66; 4.89 3.27 27.66; 1.91 6.56 26.81; 2.57 3.27 26.81; 4.47 3.28 25.59; 0.00 6.55 25.59; 2.98 6.56 25.60; 1.49 3.28 25.60; 4.06 5.35 25.61; 0.41 4.49 25.61; 4.05 1.21 25.58; 0.42 2.06 25.58; 2.57 3.30 24.39; 1.90 6.53 24.39; 4.89 3.31 23.52; 5.55 6.52 23.52; 1.49 0.01 22.32; 2.99 3.27 22.32; 5.96 3.27 22.30; 4.47 0.00 22.30; 1.08 2.07 22.39; 3.39 1.20 22.39; 1.07 4.50 22.26; 3.41 5.34 22.26; 5.53 0.11 21.08; 4.90 3.16 21.08; 1.92 0.17 20.27; 2.55 3.11 20.27; 4.46 3.32 18.98; 0.01 6.52 18.98; 2.99 6.54 19.07; 1.49 3.30 19.07; 4.05 5.35 19.27; 0.43 4.49 19.27; 4.04 1.18 18.68; 0.43 2.10 18.68; 2.60 3.46 17.91; 1.87 6.38 17.91; 4.62 2.95 6.00; 5.22 4.92 7.95; 4.62 2.96 10.02; 5.22 4.92 12.07; 4.65 2.90 14.08; 5.22 4.92 15.89; 5.81 0.33 6.00; 0.45 2.29 7.95; 5.82 0.32 10.02; 0.46 2.29 12.03; 5.79 0.38 14.08; 0.36 2.35 16.16; 2.24 1.64 6.00; 2.83 3.61 7.95; 2.24 1.64 10.01; 2.83 3.60 12.07; 2.24 1.64 14.13; 2.89 3.61 16.01; 3.43 5.57 6.00; 4.02 0.98 7.95; 3.43 5.57 10.02; 4.02 0.99 12.03; 3.42 5.61 14.07; 4.11 0.92 16.16; 1.04 4.26 6.00; 1.64 6.23 7.95; 1.05 4.27 10.02; 1.64 6.24 12.07; 1.05 4.23 14.07; 1.58 6.22 16.01"}, "run_times": ["structure search with the learned potential PET-MAD and D3 (114 atoms): 370 s on 16 vCPUs (AMD EPYC).", "r²SCAN+rVV10 relaxation of the stack in our DFT code (114 atoms): 244 s on 16 vCPUs (AMD EPYC).", "r²SCAN+rVV10 gating of the stack with frozen ions in our DFT code (114 atoms): 455 s on 16 vCPUs (AMD EPYC).", "r²SCAN+rVV10 gating of the stack with relaxed ions in our DFT code (114 atoms): 1,332 s on 32 vCPUs (Intel Xeon).", "r²SCAN+rVV10 dielectric response of the bulk crystal in our DFT code (12 atoms): 65 s on 16 vCPUs (AMD EPYC)."]}